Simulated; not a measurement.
{"material": "GaN with Li on 12.5% of the cation sites and Ti on 25% of the cation sites, stress-free", "wanted": "its permittivity, stiffness and piezoelectric constants", "series": ["GaN with n Li on cation sites and 2n Ti on cation sites, in a cell of 48 formula units, stress-free: the number n changes", "GaN with 6 Li on cation sites and 12 X on cation sites, in a cell of 48 formula units, stress-free: the element X changes"], "method": "Plane-wave PAW DFT in our DFT code, at 0 K, in a neutral periodic cell of 48 formula units, Ga30Ti12Li6N48, with a smooth cutoff centred at 570 eV (510 in HSE06). Structures were searched with the learned potential PET-MAD, and relaxed on the forces of r²SCAN+rVV10. The cations are in one fixed quasi-random arrangement. The cell's a and c are relaxed, and it keeps its hexagonal shape. Values in r²SCAN, PBEsol, LDA and HSE06 are each relaxed again in that functional, on its own lattice. Gaps are between the last filled and the first empty level on four k-points that include Γ, after a search for lower electronic states. Optical permittivities and Born charges are by perturbation theory, on k-points that our DFT code refines. The ions' harmonic response, the stiffness and the Berry phases are by finite differences on a shifted 2×2×2 k-mesh, and in HSE06 on those four points.", "definitions": "Permittivities are relative and at fixed strain, stiffnesses are at fixed field, and piezoelectric constants are the proper ones. All are those of one domain, with no part from moving walls, hopping defects or a change of phase. Axis 3 is c, from a cation to the anion that it bonds along c, and the tensors are averaged about it. d33f = e33/C33 and e31f = e31 − e33·C13/C33 are a clamped film's, kt² = e33²/(e33² + ε₀·ε33·C33), and the sound speed is the longitudinal one at open circuit. The effective polar frequency is that at which one vibration with all the Born charges' strength would give the ions' part of the permittivity. The shifts are means along axis 3, for a field or a strain along it, and linearity is tested only there. Coordinations are Hoppe's effective ones.", "known_errors": ["Mean errors of r²SCAN+rVV10 against measurements at room temperature, with marks that were set beforehand: undoped wurtzites' stiffness, 5% on 15 values (mark 10%); undoped wurtzites' piezoelectric constants, 17% on 6 values (mark 20%); undoped wurtzites' static permittivity, 8% on 5 values (mark 15%); d33 in wurtzite alloys other than AlScN, 57% on 4 values (mark 30%), which misses; their gain in d33, 37% on 6 changes with doping (mark 50%); wurtzites' optical permittivity, 12% on 11 values (mark 10%) and 37% on 5 changes with doping (mark 50%), which misses.", "For GaN alone, the sizes were off by these amounts: static permittivity +0 to +1% (2 values); stiffness −2 to +5% (5 values); optical permittivity +1% (1 value).", "Most alloys' measured values are films' or resonators', and laboratories differ by up to about half, so that error may not all be the method's. Strained films, GaN's piezoelectric constants and hosts other than AlN, GaN and ZnO weren't checked against measurements.", "Against denser k-meshes, in three alloys, the semilocal permittivities, stiffnesses and e33 moved by 0.2% at most, and the shears' e by under 2%.", "In 8 polar cells VASP, along our DFT code's patterns of shifts, differed on average by 12.6% in the ions' part of ε33, 1.2% in e33 and 0.3% in C33.", "In 12 nitride alloys, the standard deviation between two or three quasi-random arrangements was 0 to 8% in e33, 1 to 12% in d33f and 0 to 5% in ε33."], "doubts": ["Some of these results are doubtful; see the notes after them."], "phases": {"wurtzite": {"static_permittivity_33": {"r²SCAN+rVV10": 16.18, "r²SCAN": 16.76, "PBEsol": 17.2, "LDA": 16.62, "HSE06": 16.33}, "static_permittivity_11": {"r²SCAN+rVV10": 11.43, "r²SCAN": 11.51, "PBEsol": 12.21, "LDA": 11.91, "HSE06": 11.12}, "optical_permittivity_33": {"r²SCAN+rVV10": 6.45, "r²SCAN": 6.42, "PBEsol": 7.1, "LDA": 7.04, "HSE06": 5.9}, "optical_permittivity_11": {"r²SCAN+rVV10": 6.09, "r²SCAN": 6.07, "PBEsol": 6.65, "LDA": 6.6, "HSE06": 5.61}, "e33_C_per_m2": {"r²SCAN+rVV10": 1.38, "r²SCAN": 1.16, "PBEsol": 1.33, "LDA": 1.52, "HSE06": 0.91}, "e31_C_per_m2": {"r²SCAN+rVV10": -0.39, "r²SCAN": -0.37, "PBEsol": -0.4, "LDA": -0.44, "HSE06": -0.37}, "e15_C_per_m2": {"r²SCAN+rVV10": -0.15, "r²SCAN": -0.12, "PBEsol": -0.15, "LDA": -0.17, "HSE06": -0.12}, "d33_pm_per_V": {"r²SCAN+rVV10": 8.8, "r²SCAN": 7.3, "PBEsol": 9.3, "LDA": 10.6, "HSE06": 6.0}, "d31_pm_per_V": {"r²SCAN+rVV10": -3.2, "r²SCAN": -2.8, "PBEsol": -3.5, "LDA": -3.9, "HSE06": -2.4}, "d15_pm_per_V": {"r²SCAN+rVV10": -1.9, "r²SCAN": -1.6, "PBEsol": -2.1, "LDA": -2.3, "HSE06": -1.5}, "d33f_pm_per_V": {"r²SCAN+rVV10": 5.85, "r²SCAN": 4.92, "PBEsol": 6.09, "LDA": 6.75, "HSE06": 3.89}, "e31f_C_per_m2": {"r²SCAN+rVV10": -1.01, "r²SCAN": -0.87, "PBEsol": -1.01, "LDA": -1.17, "HSE06": -0.77}, "thickness_coupling_kt2_percent": {"r²SCAN+rVV10": 5.3, "r²SCAN": 3.7, "PBEsol": 5.0, "LDA": 6.5, "HSE06": 2.4}, "C33_GPa": {"r²SCAN+rVV10": 236, "r²SCAN": 236, "PBEsol": 218, "LDA": 224, "HSE06": 234}, "C11_GPa": {"r²SCAN+rVV10": 279, "r²SCAN": 276, "PBEsol": 262, "LDA": 278, "HSE06": 282}, "C12_GPa": {"r²SCAN+rVV10": 125, "r²SCAN": 121, "PBEsol": 119, "LDA": 129, "HSE06": 122}, "C13_GPa": {"r²SCAN+rVV10": 105, "r²SCAN": 101, "PBEsol": 101, "LDA": 109, "HSE06": 101}, "C44_GPa": {"r²SCAN+rVV10": 78, "r²SCAN": 78, "PBEsol": 72, "LDA": 75, "HSE06": 81}, "sound_speed_along_c_km_per_s": {"r²SCAN+rVV10": 7.0, "r²SCAN": 6.98, "PBEsol": 6.72, "LDA": 6.78, "HSE06": 6.88}, "gap_eV": {"r²SCAN+rVV10": 1.5, "r²SCAN": 1.5, "PBEsol": 1.26, "LDA": 1.23, "HSE06": 2.41}, "lattice_constants_A": {"r²SCAN+rVV10": [3.23, 5.092], "r²SCAN": [3.237, 5.109], "PBEsol": [3.233, 5.094], "LDA": [3.204, 5.043], "HSE06": [3.235, 5.102]}, "what_explains_them_in_r²SCAN+rVV10": {"c_over_a": 1.576, "mean_u": 0.3864, "least_and_most_buckling_of_a_column_A": [0.39, 0.67], "volume_per_cation_site_A3": 23.01, "density_g_per_cm3": 5.082, "by_element": {"Ga": {"coordination": 3.9, "bond_A": 1.944, "bader_charge_e": 1.66, "born_charge_11_33_e": [2.77, 2.94], "shift_against_N_pm_per_MV_per_cm": 0.36, "shift_against_N_pm_per_percent_of_strain": 0.8}, "Li": {"coordination": 3.8, "bond_A": 2.052, "bader_charge_e": 0.88, "born_charge_11_33_e": [0.96, 1.09], "shift_against_N_pm_per_MV_per_cm": 0.7, "shift_against_N_pm_per_percent_of_strain": 0.74}, "Ti": {"coordination": 3.9, "bond_A": 1.923, "bader_charge_e": 2.04, "born_charge_11_33_e": [3.61, 3.95], "shift_against_N_pm_per_MV_per_cm": 0.44, "shift_against_N_pm_per_percent_of_strain": 1.8}, "N": {"coordination": 3.9, "bond_A": 1.948, "bader_charge_e": -1.66, "born_charge_11_33_e": [-2.76, -2.96]}}, "largest_shear_stress_that_the_held_shape_leaves_GPa": 0.3, "effective_polar_frequency_11_33_per_cm": [546, 432], "ions'_part_of_the_permittivity_33": {"linear": 9.73, "between fields of ±1 MV/cm": 9.73}, "with_the_ions_clamped": {"e33_C_per_m2": -0.95, "C33_GPa": 384}, "ions'_part_of_e33_C_per_m2": {"linear": 2.33, "between strains of ±0.5%": 2.32}}}}, "changes": {"from": "GaN, stress-free", "the wurtzite phase's static permittivity along c": {"r²SCAN+rVV10": 5.64, "r²SCAN": 6.13, "PBEsol": 6.01, "LDA": 5.92, "HSE06": 6.05, "methods_agree_on_the_sign": "yes"}, "the wurtzite phase's e33, in C/m²": {"r²SCAN+rVV10": 0.59, "r²SCAN": 0.43, "PBEsol": 0.58, "LDA": 0.71, "HSE06": 0.14, "methods_agree_on_the_sign": "yes"}, "the wurtzite phase's d33 with its plane clamped, in pm/V": {"r²SCAN+rVV10": 3.89, "r²SCAN": 3.1, "PBEsol": 4.13, "LDA": 4.77, "HSE06": 1.97, "methods_agree_on_the_sign": "yes"}, "the wurtzite phase's thickness coupling kt², in %": {"r²SCAN+rVV10": 3.7, "r²SCAN": 2.3, "PBEsol": 3.5, "LDA": 4.8, "HSE06": 0.8, "methods_agree_on_the_sign": "yes"}, "the wurtzite phase's C33, in GPa": {"r²SCAN+rVV10": -168, "r²SCAN": -163, "PBEsol": -164, "LDA": -185, "HSE06": -167, "methods_agree_on_the_sign": "yes"}}, "r²SCAN+rVV10_structure_of_the_wurtzite_phase": {"cell_A": [[9.691, 0.0, 0.0], [0.0, 11.191, 0.0], [0.0, 0.0, 10.185]], "fractional_positions": {"Ga": "0.0028 0.0055 0.0119; 0.1644 0.2491 0.0025; 0.0004 0.0032 0.4957; 0.1588 0.2465 0.5070; 0.0019 0.1676 0.7484; 0.1646 0.4128 0.7460; 0.0065 0.6772 0.2503; 0.1616 0.9121 0.2473; 0.9968 0.5054 0.4976; 0.9996 0.6685 0.7425; 0.1644 0.9183 0.7452; 0.3290 0.1676 0.2529; 0.5005 0.4165 0.2531; 0.5001 0.2478 0.5066; 0.3320 0.5039 0.0081; 0.4988 0.7431 0.0223; 0.4997 0.9125 0.2494; 0.4987 0.9132 0.7441; 0.8375 0.2490 0.0071; 0.6685 0.1673 0.2539; 0.6700 0.0003 0.5027; 0.8368 0.2462 0.5012; 0.6698 0.1672 0.7484; 0.8337 0.4153 0.7472; 0.6651 0.5018 0.0056; 0.8384 0.9172 0.2507; 0.6679 0.5021 0.4998; 0.8345 0.7478 0.4978; 0.6647 0.6702 0.7481; 0.8368 0.9164 0.7461", "Li": "0.9999 0.1656 0.2561; 0.1686 0.7489 0.5129; 0.3305 0.1681 0.7458; 0.3300 0.6714 0.2487; 0.3379 0.6682 0.7432; 0.6637 0.6674 0.2544", "Ti": "0.1667 0.4134 0.2466; 0.9979 0.4968 0.9956; 0.1744 0.7489 0.9702; 0.3360 0.0037 0.9993; 0.4989 0.2498 0.9993; 0.3299 0.9994 0.5010; 0.4981 0.4164 0.7469; 0.3323 0.5001 0.4960; 0.5024 0.7466 0.4923; 0.6684 0.9986 0.9987; 0.8288 0.4160 0.2494; 0.8315 0.7491 0.0045", "N": "0.9993 0.9977 0.1945; 0.1733 0.2553 0.1907; 0.9978 0.1671 0.4485; 0.1615 0.4157 0.4375; 0.9983 0.0015 0.6916; 0.1597 0.2526 0.6943; 0.9990 0.1681 0.9429; 0.1663 0.4178 0.9428; 0.9978 0.5004 0.1838; 0.1557 0.7560 0.1630; 0.9951 0.6650 0.4370; 0.1697 0.9257 0.4386; 0.9978 0.5009 0.6909; 0.1623 0.7523 0.7433; 0.9914 0.6580 0.9451; 0.1714 0.9298 0.9445; 0.3334 0.0032 0.1880; 0.4997 0.2469 0.1884; 0.3327 0.1704 0.4444; 0.5035 0.4135 0.4446; 0.3335 0.9926 0.6857; 0.5109 0.2561 0.6970; 0.3364 0.1691 0.9540; 0.4979 0.4160 0.9423; 0.3317 0.4868 0.1965; 0.5015 0.7555 0.2024; 0.3434 0.6566 0.4564; 0.5012 0.9232 0.4419; 0.3340 0.4860 0.6848; 0.5124 0.7552 0.6808; 0.3403 0.6637 0.9504; 0.5031 0.9170 0.9426; 0.6681 0.0032 0.1854; 0.8234 0.2571 0.1930; 0.6657 0.1661 0.4437; 0.8307 0.4139 0.4406; 0.6681 0.0015 0.6957; 0.8324 0.2506 0.6948; 0.6680 0.1658 0.9455; 0.8310 0.4152 0.9424; 0.6659 0.4894 0.1918; 0.8381 0.7533 0.1821; 0.6670 0.6648 0.4526; 0.8320 0.9158 0.4415; 0.6674 0.5001 0.6951; 0.8333 0.7506 0.6938; 0.6652 0.6652 0.9435; 0.8350 0.9181 0.9425"}}, "notes_on_the_results": {"doubts": ["The methods disagree widely on the wurtzite phase's d33 with its plane clamped, in pm/V: from 3.89 to 6.75."]}, "run_times": ["one phase's search with PET-MAD, and its r²SCAN+rVV10 relaxations in our DFT code, 2 runs (96 atoms): 118 to 186 s each on 8 vCPUs (AMD EPYC, Intel Xeon).", "r²SCAN+rVV10 relaxations and responses to fields and strains, for 1 phase, in our DFT code (96 atoms): 3,573 s on 16 vCPUs (AMD EPYC).", "the phases relaxed again in r²SCAN, in our DFT code, with steps from PET-MAD (96 atoms): 64 s on 8 vCPUs (Intel Xeon).", "r²SCAN relaxations and responses to fields and strains, for 1 phase, in our DFT code (96 atoms): 2,994 s on 16 vCPUs (AMD EPYC).", "the phases relaxed again in PBEsol, in our DFT code, with steps from PET-MAD (96 atoms): 61 s on 8 vCPUs (Intel Xeon).", "PBEsol relaxations and responses to fields and strains, for 1 phase, in our DFT code (96 atoms): 1,831 s on 16 vCPUs (Intel Xeon).", "the phases relaxed again in LDA, in our DFT code, with steps from PET-MAD (96 atoms): 88 s on 8 vCPUs (Intel Xeon).", "LDA relaxations and responses to fields and strains, for 1 phase, in our DFT code (96 atoms): 961 s on 16 vCPUs (AMD EPYC).", "HSE06 relaxations and responses to fields and strains, for 1 phase, in our DFT code (96 atoms): 6,618 s on 16 vCPUs (AMD EPYC)."]}